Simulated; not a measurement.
{"formula": "RbGaCl3", "space_group": "P2_1/c", "property": "orbital make-up of the electronic states", "method": {"name": "r²SCAN+rVV10, with Löwdin's projections of the states", "program": "our DFT code", "known_error": "In our tests on 61 crystals, our DFT code and VASP agreed within 0.05 eV on a centre and 1 point on a share nine times in ten, but another choice of orbitals often changes a share by 10 to 60% of itself, and typically moves a centre by 0.1 eV, or by 0.3 for an early metal's d and 0.7 for a metal's p."}, "notes": ["Our DFT code projects the states on free atoms' orbitals, made orthogonal by Löwdin's method, and our own script averages over energy, so counts and shares are approximate.", "A shell's centre is the mean energy of the middle 80% of its filled states, over all its element's atoms, and its marks are the means around their 10% and 90% points. Its count includes its share of the bonds, so a formally empty shell has one too.", "Energies are from the valence-band top, and states are counted down to −17 eV. A shell may have gaps between its marks, so its centre is a mean and needn't be a level. Weight in a distant band can pull a mark far out, and the centre too.", "The shares of the highest filled and the lowest empty state are means over any states that are degenerate with them. Those within 0.3 eV can differ, since a flatter band nearby can outweigh that state.", "The rest of the states lies in shells that aren't named, such as most elements' outer s, or in no orbital, as between the atoms. Most metals' empty p shells aren't projected on, so their neighbours' counts and shares take in part of that weight.", "These states are calculated without spin–orbit coupling, which would split Rb 4p.", "The remaining notes are on the crystal's structure and ground state.", "The gap of a halide in r²SCAN+rVV10 is typically 25 to 35% too narrow, by our tests."], "caution": "The crystal's structure or ground state is in some doubt; see the notes after the results.", "structure": {"cell": {"a": 7.102, "b": 8.535, "c": 12.013, "beta": 122.09}, "sites": [["Rb", "4e", 0.1917, 0.1328, 0.2458], ["Ga", "4e", 0.1344, 0.5976, 0.0633], ["Cl", "4e", 0.0361, 0.185, 0.9256], ["Cl", "4e", 0.319, 0.6831, 0.9719], ["Cl", "4e", 0.3763, 0.5226, 0.2689]], "relaxed_in": "r²SCAN+rVV10", "starting_structure": "a calculated one from the Open Quantum Materials Database"}, "values": {"filled_shells": {"Rb 4p": {"electrons_per_atom": 6.0, "centre_eV": -9.39, "lower_mark_eV": -9.5, "upper_mark_eV": -9.3}, "Ga 4s": {"electrons_per_atom": 1.0, "centre_eV": -6.3, "lower_mark_eV": -14.9, "upper_mark_eV": -0.8}, "Ga 4p": {"electrons_per_atom": 1.6, "centre_eV": null, "lower_mark_eV": null, "upper_mark_eV": -0.6}, "Cl 3p": {"electrons_per_atom": 5.5, "centre_eV": -2.18, "lower_mark_eV": -3.9, "upper_mark_eV": -1.3}}, "shares_within_0.3_eV_of_the_valence_band_top_percent": {"Cl 3p": 60, "Ga 4p": 22, "Ga 4s": 14, "the rest": 4}, "shares_within_0.3_eV_of_the_conduction_band_bottom_percent": {"Ga 4s": 48, "Cl 3p": 30, "Ga 4p": 6, "the rest": 16}, "shares_of_the_highest_filled_state_percent": {"Cl 3p": 60, "Ga 4p": 23, "Ga 4s": 13, "the rest": 3}, "shares_of_the_lowest_empty_state_percent": {"Ga 4s": 48, "Cl 3p": 30, "Ga 4p": 5, "the rest": 16}}, "ground_state": {"method": "r²SCAN+rVV10", "program": "our DFT code", "energy_above_hull_meV_per_atom": 12, "magnetic_order": "none"}, "notes_on_the_results": {"notes": ["Part of Ga 4p lies far down, among the s bands, which pull its lower mark down to −15.0 eV, and can pull its centre too, which comes out at −5.58 eV, so neither is given as a value.", "The highest energy at which Rb 4p holds most of the states is −9.29 eV, and the next band begins 2.95 eV above that.", "The remaining notes are on the crystal's structure and ground state.", "The crystal lies 12 meV per atom above another structure of this formula, one built by analogy with a form of RbBeCl₃, in space group P-1."]}, "run_times": {"this_property": ["Our DFT code, r²SCAN+rVV10 single point with density of states (20 atoms, 36 k-points, 336-point k-mesh for the density of states): 96 s on 16 vCPUs (Intel Xeon)."]}}